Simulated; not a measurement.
{"formula": "Bi4TeS5", "space_group": "C2/m", "property": "band gap under pressure", "method": {"name": "r²SCAN+rVV10, from cells of slightly less and more volume with the shape and atoms relaxed, at 0 K", "program": "dft", "known_error": "In our tests of r²SCAN on nine mostly stiff crystals without moments, the gap's dE/d ln V was on average 1.0 eV from the measured one and its dE/dP 7 meV per GPa, though a soft crystal's error per GPa can be many times that."}, "notes": ["The remaining notes are on the crystal's structure and ground state.", "The ground state's two gaps alone don't show whether spin–orbit coupling has inverted the bands.", "Without spin–orbit coupling, the gap in r²SCAN+rVV10 of a compound of Pb, Bi or Po can be far wider than the real one, as it is in PbTe and Bi₂Te₃.", "With spin–orbit coupling a gap in r²SCAN+rVV10 is usually too narrow, unless the bands are inverted, so it needn't be nearer the real one than the gap without."], "caution": "Some of these results are doubtful; see the notes after them.", "values": {"gap_slope_with_pressure_meV_per_GPa": null, "gap_slope_with_log_volume_eV": null, "least_direct_gap_slope_with_log_volume_eV": null, "hydrostatic_bulk_modulus_GPa": 19.3}, "structure": {"cell": {"a": 17.809, "b": 4.118, "c": 8.388, "beta": 105.87}, "sites": [["Bi", "4i", 0.186, 0, 0.1182], ["Bi", "4i", 0.4797, 0, 0.7108], ["Te", "2a", 0, 0, 0], ["S", "2c", 0, 0, 0.5], ["S", "4i", 0.338, 0, 0.1209], ["S", "4i", 0.3309, 0, 0.6523]], "relaxed_in": "r²SCAN+rVV10", "starting_structure": "a calculated one from the Alexandria database"}, "ground_state": {"method": "r²SCAN+rVV10", "program": "dft", "energy_above_hull_meV_per_atom": 134, "band_gap_eV": 0.83, "band_gap_with_spin_orbit_eV": 0.18, "magnetic_order": "none"}, "notes_on_the_results": {"notes": ["With 2% less and more volume (steps of 0.02 in ln V), and the shape and atoms relaxed, the pressure changes by +0.45 and −0.32 GPa, which is a bulk modulus of 19.3 GPa. Each 1% of volume changes a by 0.20%, b by 0.04% and c by 0.43%, and the angles too.", "The r²SCAN+rVV10 gap changes by −25 meV when squeezed and by +7 meV when stretched. Those make no single slope. The squeezed side alone gives a dE/d ln V of 1.25 eV and the stretched side 0.37, and neither counts as a result.", "The least direct gap changes by −50 meV when squeezed and by +41 meV when stretched. Those make no single slope. The squeezed side alone gives a dE/d ln V of 2.50 eV and the stretched side 2.04, and neither counts as a result.", "Spin–orbit coupling more than halves the gap in r²SCAN+rVV10, so these values, which leave it out, may be far off."]}, "run_times": {"this_property": ["r²SCAN+rVV10 relaxation in a fixed cell, 9 runs (10 atoms, 135 k-points): from 16 s to 29 s (both of those: 6 steps) on 16 vCPUs (AMD EPYC), summing to 3.2 min.", "r²SCAN+rVV10 single point with band energies, 3 runs (10 atoms, 96 k-points): from 7 s (bands at 45 k-points) to 8 s (bands at 44 k-points) on 16 vCPUs (AMD EPYC), summing to 22 s.", "Together these used 57 vCPU-minutes."]}}